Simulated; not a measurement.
{"formula": "Sr2PrSbO6", "space_group": "P2_1/c", "property": "band gap under pressure", "method": {"name": "r²SCAN, from cells of slightly less and more volume with the shape and atoms relaxed, at 0 K", "program": "our DFT code", "known_error": "In our tests of r²SCAN on nine mostly stiff crystals without moments, the gap's dE/d ln V was on average 1.0 eV from the measured one and its dE/dP 7 meV per GPa, though a soft crystal's error per GPa can be many times that; none of those tests used our PAW files with 4f in the core."}, "notes": ["With 4f held in the core, the band edges are those of the other electrons, and the real crystal may have a 4f level between them.", "The slopes leave out spin–orbit coupling, which can change them.", "The remaining notes are on the crystal's structure and ground state.", "Pr is calculated as trivalent, with its 4f electrons held in the core, so their moment and levels are left out. Its PAW file is pslibrary's, regenerated with an added f projector that was set by agreement with VASP.", "Pr's filled 4f level can really lie above the anions' bands, and narrow the gap greatly.", "The gap in r²SCAN is usually too narrow, unless a real 4f level lies inside it.", "The ground state's values with spin–orbit coupling are our DFT code's without it, plus the changes that VASP finds in r²SCAN, since our DFT code can't add it with our PAW files that hold 4f electrons in the core."], "caution": "The crystal's structure or ground state is in some doubt; see the notes after the results.", "structure": {"cell": {"a": 5.898, "b": 6.03, "c": 10.241, "beta": 124.74}, "sites": [["Sr", "4e", 0.2617, 0.0432, 0.7498], ["Pr", "2a", 0, 0, 0], ["Sb", "2d", 0.5, 0, 0.5], ["O", "4e", 0.1801, 0.0342, 0.2731], ["O", "4e", 0.2746, 0.6869, 0.0462], ["O", "4e", 0.3721, 0.2283, 0.0536]], "relaxed_in": "r²SCAN", "starting_structure": "a calculated one from the Open Quantum Materials Database"}, "values": {"gap_slope_with_pressure_meV_per_GPa": 39.2, "gap_slope_with_log_volume_eV": -5.26, "least_direct_gap_slope_with_log_volume_eV": -5.92, "hydrostatic_bulk_modulus_GPa": 134}, "ground_state": {"method": "r²SCAN", "program": "our DFT code", "energy_above_hull_meV_per_atom": 0, "band_gap_eV": 4.42, "band_gap_with_spin_orbit_eV": 4.4, "magnetic_order_without_4f_moments": "none"}, "notes_on_the_results": {"notes": ["With 2% less and more volume (steps of 0.02 in ln V), and the shape and atoms relaxed, the pressure changes by +2.80 and −2.56 GPa, which is a bulk modulus of 134 GPa. Each 1% of volume changes a by 0.34%, b by 0.31% and c by 0.34%, and the angles too.", "The r²SCAN gap changes by +103 meV when squeezed and by −107 meV when stretched, so dE/d ln V is −5.26 eV and dE/dP is 39.2 meV per GPa.", "The least direct gap changes by +117 meV when squeezed and by −120 meV when stretched, so its dE/d ln V is −5.92 eV and its dE/dP is 44.2 meV per GPa.", "The remaining notes are on the crystal's structure and ground state.", "Learned potentials relaxed some other structures of this formula and put them higher, and DFT didn't calculate them, so one may still be lower."]}, "run_times": {"this_property": ["Our DFT code, r²SCAN relaxation in a fixed cell, 7 runs (20 atoms, 140 k-points): from 14 s (1 step) to 33 s (4 steps) on 16 vCPUs (AMD EPYC), summing to 2.9 min.", "Our DFT code, r²SCAN single point with band energies, 3 runs (20 atoms, 36 k-points): from 10 s (bands at 59 k-points) to 12 s (bands at 81 k-points) on 16 vCPUs (AMD EPYC), summing to 34 s.", "Together these used 55 vCPU-minutes."]}}